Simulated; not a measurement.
{"formula": "KBaUS4", "space_group": "I4mm", "property": "effective masses", "method": {"name": "r²SCAN+rVV10 without spin–orbit coupling or phonons, as the bare bands' conductivity masses, averaged over each edge's carriers at 300 K", "program": "The DFT code and BoltzTraP2 26.3.1"}, "notes": ["A carrier's mass is the harmonic mean over directions.", "The distance to the next band is the least at one k-point, among the states within 0.1 eV of the edge.", "The moments are held in their order, which a real crystal may have lost at 300 K. Another order, even of nearly the same energy, can halve or double a heavy mass.", "Values are capped at 50 mₑ. A heavier mass is only rough, and the interpolation's noise can make it far too light.", "In reality an actinide's 5f bands are much changed by spin–orbit coupling and by correlation, which are left out, so the figures for any edge that is made of them are only a rough guide.", "The remaining notes are on the crystal's structure and ground state.", "A partly filled 5f shell has several states in r²SCAN, and a calculation can end in one that is up to 0.1 eV per atom above the lowest, with another gap and another ranking of the magnetic orders.", "The ground state's moments on uranium are the spins alone, without the orbital moments that spin–orbit coupling brings. The real moments on uranium, and their order, may be quite different, or they may vanish.", "r²SCAN puts the filled 5f levels of uranium too high and the empty ones too low, so the real gap may be much wider than r²SCAN's.", "With spin–orbit coupling a gap in r²SCAN+rVV10 is usually too narrow, so it needn't be nearer the real one than the gap without.", "r²SCAN+rVV10 can choose the wrong magnetic order, or give one to a crystal that really has none."], "caution": "Some of these results are doubtful; see the notes after them.", "values": {"electron_mass_mₑ": 4.6, "electron_masses_by_direction_mₑ": {"in the ab plane": 3.2, "along c": 34}, "electron_density_of_states_mass_mₑ": 9.1, "effective_density_of_conduction_states_at_300_K_per_cm3": 6.9e+20, "distance_to_the_next_conduction_band_of_its_spin_eV": 0.0, "hole_mass_mₑ": "over 50", "hole_masses_by_direction_mₑ": {"in the ab plane": "over 50", "along c": "over 50"}, "hole_density_of_states_mass_mₑ": 27, "effective_density_of_valence_states_at_300_K_per_cm3": 3.5e+21, "distance_to_the_next_valence_band_of_its_spin_eV": 0.19}, "structure": {"cell": {"a": 5.174, "c": 15.697}, "sites": [["K", "2a", 0, 0, 0], ["Ba", "2a", 0, 0, 0.2833], ["U", "2a", 0, 0, 0.6393], ["S", "2a", 0, 0, 0.479], ["S", "2a", 0, 0, 0.8029], ["S", "4b", 0, 0.5, 0.1466]], "relaxed_in": "r²SCAN+rVV10", "starting_structure": "a calculated one from the Alexandria database"}, "ground_state": {"method": "r²SCAN+rVV10", "program": "dft", "energy_above_hull_meV_per_atom": 38, "magnetic_order": "antiferromagnetic"}, "notes_on_the_results": {"notes": ["Holes: 350 mₑ in the ab plane and over 85000 along c, with a harmonic mean of 520. Their density-of-states mass, with all bands and valleys, is 27.1 mₑ. At the edge's own wavevector, the next band of its spin lies 0.41 eV lower. Among the states within 0.1 eV of the edge, that vertical distance falls to about 0.19 eV.", "The gap of these bands, 1.12 eV, is well under HSE06's, 2.12, so their edges may be other states than the real ones, or have other shapes.", "The magnetic cell is twice as large as the crystal's primitive cell. That folds the bands, so the next band can be the same one, brought from another wavevector."], "on_the_method": {"known_error": "We have no test on magnets or on bands as narrow as its electrons' and holes', whose masses depend strongly on the functional, and whose real carriers often hop as small polarons."}}, "run_times": {"this_property": ["r²SCAN+rVV10 single point with band energies, 6 runs (14 atoms, 200 k-points, spin-polarised): from 23 s (bands at 2 k-points) to 95 s (bands at 211 k-points) on 16 vCPUs, summing to 4.8 min.", "BoltzTraP2, band interpolation and Boltzmann transport (14 atoms, 12 bands, 428 irreducible k-points): 5 s on 4 vCPUs (Intel Xeon).", "Together these used 78 vCPU-minutes."]}}